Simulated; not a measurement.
{"formula": "K2Ag2UTe4", "space_group": "C2/m", "property": "relaxed structure and formation energy", "method": {"name": "r²SCAN+rVV10", "program": "dft", "known_error": "On compounds of Pa to Cm in our tests, with or without rVV10, it missed over 50 measured formation enthalpies by 0.07 to 0.08 eV per atom and 147 volumes by 2.2% on average. Its competing phases and elements may have used any of our builds. Put on one zero, their energies agreed within 0.13 meV per atom in nine of ten, but about one magnetic run in fifty ended in another state."}, "notes": ["A learned potential took the relaxation's first steps, and DFT finished it. No distortion of lower symmetry was looked for, except any that an order of spins or orbitals brings, so the crystal may be unstable against one.", "The values with spin–orbit coupling rest on a further run, with no atom moved and the spins started along c. All the others leave it out. With Pa to Cm we haven't tested the coupling's effect on the formation energy against measurement, and it can differ much between functionals and between programs.", "The hull is built from a list of measured and predicted phases of these elements, in the same method. Most of those were relaxed by a learned potential and then loosely by DFT, which in a few left the potential's cell as it was.", "In our tests the cohesive energies of 22 transition metals missed by 0.4 eV per atom on average, and a compound carries its elements' errors in proportion.", "In our tests the cohesive energies of Th to Cm missed by up to 1 eV per atom.", "The states at the Fermi level are averaged over about 0.1 eV.", "A label such as Te1 counts that element's sites, in the structure's order.", "The formation energy is relative to bcc K, fcc Ag, α-U and trigonal Te.", "Our list of phases has no other structure of this formula, so none was compared.", "A partly filled 5f shell has several states in r²SCAN, and a calculation can end in one that is up to 0.1 eV per atom above the lowest, with another gap and another ranking of the magnetic orders. In our tests, r²SCAN's volumes for metals with moments on uranium ran from 4% too small to 7% too large.", "The moments on uranium are the spins alone, without the orbital moment, which opposes the spin and is usually as large or larger. The real moments on uranium, and their order, may be quite different, and in many such metals they vanish.", "Uranium has no stable isotope, so this crystal is radioactive.", "Its band edges weren't searched for again with spin–orbit coupling, so its gap with that may be too wide. Its two gaps alone don't show whether spin–orbit coupling has inverted the bands.", "r²SCAN+rVV10 can give a metal moments that are too large, or that the real one lacks, and can choose the wrong order."], "caution": "Some of these results are doubtful; see the notes after them.", "structure": {"cell": {"a": 16.155, "b": 4.464, "c": 8.398, "beta": 110.56}, "sites": [["K", "4i", 0.1327, 0, 0.5735], ["Ag", "4i", 0.3147, 0, 0.0098], ["U", "2a", 0, 0, 0], ["Te", "4i", 0.1993, 0, 0.2077], ["Te", "4i", 0.4878, 0, 0.2456]], "relaxed_in": "r²SCAN+rVV10", "before_relaxation": {"source": "a calculated one from the Alexandria database", "space_group": "C2/m", "cell": {"a": 16.313, "b": 4.508, "c": 8.489, "beta": 109.9}, "sites": [["K", "4i", 0.1347, 0, 0.5782], ["Ag", "4i", 0.3177, 0, 0.0135], ["U", "2a", 0, 0, 0], ["Te", "4i", 0.1963, 0, 0.2022], ["Te", "4i", 0.4899, 0, 0.2438]]}}, "values": {"formation_energy_eV_per_atom": -0.897, "energy_above_hull_meV_per_atom": 0, "cohesive_energy_eV_per_atom": 3.59, "band_gap_eV": 0.0, "states_at_fermi_level_per_eV_per_atom": 0.26, "unenhanced_sommerfeld_coefficient_mJ_per_K2_per_mol_of_atoms": 0.62, "density_g_per_cm3": 6.1, "volume_Å3_per_atom": 31.5, "magnetic_order": "antiferromagnetic", "kind_of_order_is_decided_in_this_method": true, "net_moment_μB_per_formula_unit": 0.0, "formation_energy_with_spin_orbit_eV_per_atom": -0.897, "band_gap_with_spin_orbit_eV": 0.24, "dimensions_of_bonding": 3, "is_polar": false, "nearest_neighbours_Å": {"Ag–Te": 2.8, "U–Te": 3.08, "K–Te": 3.5}, "neighbours": {"K": "7 Te at 3.50 to 3.68 Å", "Ag": "4 Te (1 at 2.80, 2 at 2.84 and 1 at 2.90 Å) and 2 Ag at 3.02 Å [AgTe₄ tetrahedron, angles 103 to 117°]", "U": "6 Te (2 at 3.08 and 4 at 3.09 Å) [UTe₆ octahedron, angles 85 to 95°]", "Te1": "3 Ag (2 at 2.84 and 1 at 2.90 Å), 1 U at 3.08 Å and 3 K (2 at 3.50 and 1 at 3.59 Å)", "Te2": "1 Ag at 2.80 Å, 2 U at 3.09 Å and 4 K (2 at 3.63 and 2 at 3.68 Å)"}, "shortest_distances_of_other_pairs_Å": {"Ag–U": 3.76, "K–Ag": 3.81}, "lowest_mixture_of_other_formulas": [{"formula": "KAgUTe3", "space_group": "Cmcm", "share_of_atoms": 0.667, "formation_energy_eV_per_atom": -0.939, "structure_is_from": "OQMD"}, {"formula": "KAgTe", "space_group": "P6_3/mmc", "share_of_atoms": 0.333, "formation_energy_eV_per_atom": -0.743, "structure_is_by_analogy": true}], "energy_above_that_mixture_meV_per_atom": -24}, "notes_on_the_results": {"notes": ["Through its 4 Te, Ag shares edges with 2 Ag and 2 U, and corners with 2 Ag (Ag–Te–Ag 103°) and 1 U. Through its 6 Te, U shares edges with 4 Ag and 2 U, and corners with 2 Ag. That count leaves out K.", "The relaxed crystal is itself among the listed phases, one from Alexandria.", "It has no gap, as the valence and conduction bands overlap, by at least 0.43 eV. DFT can miss strong correlation in the 5f bands of uranium, so the real states at the Fermi level may be quite different."]}, "run_times": {"relaxation_and_ground_state": ["The learned potential PET-OMat, first guess at the structure, which DFT may not use (9 atoms): 10 s on 4 vCPUs (AMD EPYC).", "r²SCAN+rVV10 single point, 2 runs (9 atoms): 26 s (80 k-points, light settings) and 34 s (36 k-points, spin-polarised) on 4 vCPUs (Intel Xeon).", "r²SCAN+rVV10 single point, 8 runs (spin-polarised): from 19 s (9 atoms, 80 k-points, light settings) to 81 s (18 atoms, 40 k-points, light settings) on 16 vCPUs (Intel Xeon), summing to 5.9 min.", "r²SCAN+rVV10 relaxation, 5 runs (spin-polarised): from 2.5 min (9 atoms, 144 k-points, 4 steps) to 13 min (18 atoms, 40 k-points, 4 steps) on 16 vCPUs, summing to 31 min.", "r²SCAN+rVV10 relaxation (18 atoms, 168 k-points, spin-polarised, 4 steps): 23 min on 32 vCPUs (Intel Xeon).", "r²SCAN+rVV10 single point, 6 runs (18 atoms, spin-polarised): from 4.7 min (70 k-points) to 14 min (168 k-points) on 16 vCPUs, summing to 48 min.", "r²SCAN+rVV10 single point with band energies, 2 runs (18 atoms, 70 k-points, bands at 141 k-points, spin-polarised): 58 s to 3.5 min each on 16 vCPUs.", "r²SCAN+rVV10 single point with band energies, 2 runs (18 atoms, 70 k-points, spin-polarised): 2.3 min (bands at 141 k-points) and 3.4 min (bands at 21 k-points) on 16 vCPUs.", "r²SCAN+rVV10 single point with density of states (18 atoms, 40 k-points, 320-point k-mesh for the density of states, spin-polarised): 93 s on 16 vCPUs (Intel Xeon).", "r²SCAN+rVV10+SOC single point with density of states (18 atoms, 40 k-points, 320-point k-mesh for the density of states): 54 min on 32 vCPUs (Intel Xeon).", "r²SCAN+rVV10+SOC single point with band energies (18 atoms, 40 k-points, bands at 11 k-points): 2.8 min on 16 vCPUs (Intel Xeon).", "Together these used 68 vCPU-hours."]}}